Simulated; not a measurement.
{"material": "amorphous SiO₂/largely crystalline HfO₂ with an oxide layer of Al", "family": "dipole layers between amorphous silica and largely crystalline hafnia", "design": {"dopant": "Al", "codopant": null, "share": 50}, "added_cations_1e14_per_cm2": {"Al": 7.26}, "method": "Learned potentials made this structure. NEP89 quenched the two films, and PET-MAD relaxed them, and then, with every mass set to 25 u, melted the middle of the stack at 5000 K, held it at 3200 K for 4.5 ps, cooled it to 1400 K in 9 ps and then to 100 K, and relaxed it. r²SCAN at 500 eV (PAW, Γ point, dipole correction) then relaxed it for up to 12 steps, towards 0.12 eV/Å. Atoms tagged 0 stayed where the potentials put them, and those tagged 2 moved as one body. The undoped stacks' and crystalline oxides' values were calculated beforehand in the DFT code, with the same PAW files. A threshold shift is the vacuum step of a blank, which is the same stack with a layer of HfO₂, less this stack's.", "check_against_measurements": "This method missed its check: for six elements, differences between mean shifts were 0.32 V off, where 0.25 was allowed and predicting no change gives 0.44. That supports a large change's direction, and not its size. The other quantities are unchecked. Measured with Al alone, in other stacks: +40 mV for each 10¹⁴/cm² (Suarez-Segovia et al., IEEE Electron Device Letters), and +0.12 V for 0.56 nm of its oxide (Zheng et al., IEEE Transactions on Electron Devices, 2022).", "limits": "There is no silicon channel, gate metal or fixed charge, and the layer was put at the interface by hand. The potentials have no explicit long-range electrostatics. PET-MAD's energies favour large dipoles more than r²SCAN's do, so it probably exaggerates differences between layers. The slab's free faces can set its gap. The melt's height is fixed by an assumed volume for each oxide, which the added thickness mostly repeats.", "note": "This is one small glass. Its step scatters from glass to glass by 0.6 to 1.2 V, depending on the layer, so only the mean of many is a prediction. A state's shares are as the DFT code divides it among the atoms, and another division would give other shares.", "zero_of_the_shifts": "The blank only adds HfO₂ to HfO₂, which should shift nothing, yet its vacuum step lies 0.26 ± 0.05 V from that of the stack with no layer, for an unknown cause. So the zero of these shifts is unsure by about that much, and those from the blank were mostly more negative than the measured ones.", "threshold_shift_of_all_cells_V": {"mean": 0.183, "standard_error": 0.08, "cells": 128, "mean_from_the_stack_with_no_layer": 0.448}, "r2SCAN": {"vacuum_step_hafnia_less_silica_eV": 0.185, "slab_gap_eV": 3.446, "highest_filled_state_shares": {"Si": 0.0, "O": 0.95, "Hf": 0.04, "Al": 0.0}, "lowest_empty_state_shares": {"Si": 0.42, "O": 0.58, "Hf": 0.0, "Al": 0.01}, "threshold_shift_V": -2.206, "largest_force_left_eV_per_angstrom": 0.056, "dopants": {"Al": {"effective_coordination_number": 4.04, "oxygen_bond_angstrom": 1.787, "share_of_its_oxygens_on_Si": 0.31, "share_of_its_oxygens_on_Hf": 0.65}}, "Si_O_Si_bridges": 42, "oxygens_on_one_Si": 11, "O_O_bonds": 0}, "structure_from_the_learned_potentials": {"cell_angstrom": [10.5, 10.5, 28.0], "elements": "Si O O Si O O Si O O O O O O O O O O O Si Si O Si O O O O Si Si O O Si O O Si Si O Si O Si Si O O O O Si Si O O O O O O O Si Si O O O Si Si Si O O Si O O O Si O O O Si O Hf Hf O Hf O O O Hf O O Hf O O O O O O Hf Hf Hf O O O O Hf O Hf Hf O O Hf Hf O O Hf O Hf Hf O Hf O Hf O Hf O O O O O Hf O O Hf O O O Hf O O O O O O O O O O O Hf O Hf O Al Al O O O Al O O Al O O O O Al Al Al O O Al", "tags": "11011001011100100110111101100100010001010000011110010010001101101000101011122212211221222112121122221112122112222112111122112212112121122122111211111111111111111111", "positions_angstrom": [[0.599, 5.569, 13.151], [3.336, 6.59, 9.624], [6.627, 9.704, 5.173], [8.85, 1.068, 10.124], [5.631, 6.195, 10.706], [6.718, 4.893, 7.366], [4.509, 2.993, 8.08], [5.894, 2.912, 8.936], [7.6, 8.615, 7.464], [9.449, 8.661, 11.92], [3.701, 7.494, 12.107], [6.323, 9.928, 9.608], [5.556, 5.339, 5.029], [1.045, 4.351, 5.69], [3.239, 9.638, 9.417], [8.348, 3.036, 8.03], [1.243, 9.675, 5.304], [7.628, 4.736, 9.882], [1.95, 9.909, 14.027], [0.204, 8.68, 6.08], [0.961, 4.248, 12.357], [6.421, 10.39, 11.205], [0.775, 6.914, 12.228], [0.939, 8.66, 10.142], [4.457, 6.346, 7.149], [7.693, 1.029, 11.19], [4.05, 6.315, 11.069], [7.862, 9.688, 6.249], [9.864, 2.401, 5.993], [1.039, 0.603, 8.994], [4.021, 10.445, 8.189], [7.293, 3.114, 5.581], [2.915, 6.08, 5.056], [0.985, 2.162, 9.386], [3.371, 5.82, 8.212], [4.822, 3.277, 6.5], [7.117, 3.914, 8.61], [8.827, 10.311, 9.168], [1.555, 5.878, 5.946], [6.905, 5.339, 11.225], [3.652, 4.265, 8.629], [3.831, 10.454, 5.069], [1.917, 5.953, 7.527], [3.85, 1.557, 8.279], [6.113, 4.17, 6.028], [0.56, 8.452, 11.705], [7.858, 6.441, 12.009], [6.581, 4.103, 12.173], [1.817, 5.789, 14.313], [1.891, 1.73, 5.922], [5.171, 9.845, 7.208], [1.173, 0.573, 14.794], [8.015, 0.734, 6.738], [0.844, 2.901, 6.426], [8.051, 7.976, 11.535], [9.223, 9.119, 5.571], [2.683, 10.059, 7.354], [0.941, 3.118, 8.04], [1.519, 9.542, 8.877], [7.636, 9.14, 8.983], [2.395, 0.167, 5.867], [3.642, 4.891, 11.767], [6.922, 9.064, 12.01], [8.362, 2.306, 6.559], [1.251, 9.631, 12.553], [4.749, 7.971, 5.15], [0.517, 7.113, 5.688], [4.431, 6.442, 5.535], [7.982, 7.89, 9.904], [0.293, 8.938, 7.687], [9.953, 2.172, 10.132], [5.069, 9.499, 5.608], [0.22, 8.824, 17.211], [6.63, 2.157, 18.809], [3.908, 3.825, 17.487], [3.734, 9.094, 21.151], [4.851, 7.345, 21.44], [6.216, 0.342, 22.912], [2.344, 7.259, 18.97], [3.732, 5.599, 21.152], [4.849, 0.344, 21.438], [7.439, 6.232, 15.827], [0.006, 5.844, 17.008], [7.515, 9.088, 22.541], [3.734, 2.096, 21.15], [10.448, 3.83, 19.327], [8.984, 5.591, 21.152], [6.26, 2.088, 20.954], [8.659, 0.338, 22.963], [10.291, 7.276, 19.275], [3.376, 7.123, 14.032], [2.266, 9.092, 22.545], [1.16, 5.493, 18.821], [3.41, 3.846, 22.964], [5.298, 9.24, 17.444], [2.572, 5.478, 17.056], [8.659, 3.837, 22.962], [4.848, 3.847, 21.438], [8.664, 7.34, 22.969], [7.511, 2.088, 22.538], [3.901, 0.368, 17.741], [7.215, 3.705, 14.9], [7.725, 1.593, 16.945], [2.263, 2.094, 22.54], [3.95, 7.52, 17.7], [0.967, 3.845, 22.914], [8.985, 9.088, 21.151], [1.295, 9.117, 18.814], [4.647, 4.195, 15.562], [10.103, 7.34, 21.443], [10.099, 3.84, 21.439], [1.014, 9.083, 20.961], [7.514, 5.589, 22.541], [10.318, 0.264, 19.301], [6.706, 9.173, 18.836], [3.415, 7.347, 22.971], [1.112, 2.096, 18.857], [7.639, 7.218, 18.698], [5.278, 2.123, 17.165], [5.144, 0.463, 19.313], [6.262, 9.086, 20.957], [6.222, 7.34, 22.914], [5.186, 3.864, 13.584], [2.401, 0.441, 19.11], [6.217, 3.843, 22.912], [2.263, 5.595, 22.544], [2.828, 9.202, 17.383], [1.01, 2.088, 20.956], [5.068, 3.788, 19.247], [9.31, 7.519, 17.503], [6.261, 5.59, 20.956], [9.745, 5.474, 14.044], [1.012, 5.588, 20.958], [7.602, 3.908, 18.682], [2.388, 3.778, 18.879], [3.409, 0.346, 22.962], [8.983, 2.087, 21.148], [8.29, 9.342, 17.48], [0.972, 7.339, 22.919], [0.968, 0.344, 22.913], [7.712, 0.496, 19.203], [6.564, 5.527, 18.947], [5.152, 7.413, 19.341], [10.099, 0.339, 21.439], [3.507, 10.313, 13.878], [5.62, 5.89, 15.654], [4.419, 1.09, 13.245], [5.227, 5.877, 13.855], [5.619, 1.824, 14.328], [3.597, 2.654, 12.925], [8.273, 5.073, 14.847], [10.471, 1.505, 17.232], [0.946, 3.512, 15.533], [2.472, 3.55, 11.842], [2.042, 8.422, 14.66], [4.453, 7.29, 15.714], [2.055, 2.636, 10.433], [5.16, 0.615, 11.746], [1.233, 5.136, 15.901], [1.127, 1.864, 15.922], [9.008, 0.499, 17.848], [5.227, 5.649, 17.455], [2.647, 1.971, 17.027], [6.579, 2.251, 15.771]]}, "structure_after_r2SCAN": {"cell_angstrom": [10.5, 10.5, 28.0], "elements": "Si O O Si O O Si O O O O O O O O O O O Si Si O Si O O O O Si Si O O Si O O Si Si O Si O Si Si O O O O Si Si O O O O O O O Si Si O O O Si Si Si O O Si O O O Si O O O Si O Hf Hf O Hf O O O Hf O O Hf O O O O O O Hf Hf Hf O O O O Hf O Hf Hf O O Hf Hf O O Hf O Hf Hf O Hf O Hf O Hf O O O O O Hf O O Hf O O O Hf O O O O O O O O O O O Hf O Hf O Al Al O O O Al O O Al O O O O Al Al Al O O Al", "tags": "11011001011100100110111101100100010001010000011110010010001101101000101011122212211221222112121122221112122112222112111122112212112121122122111211111111111111111111", "positions_angstrom": [[0.575, 5.644, 13.127], [3.347, 6.623, 9.597], [6.627, 9.704, 5.173], [8.882, 1.032, 10.175], [5.64, 6.244, 10.684], [6.718, 4.893, 7.366], [4.509, 2.993, 8.08], [5.894, 2.912, 8.928], [7.6, 8.615, 7.464], [9.438, 8.722, 11.913], [3.702, 7.588, 12.055], [6.328, 9.937, 9.61], [5.556, 5.339, 5.029], [1.045, 4.351, 5.69], [3.237, 9.648, 9.412], [8.348, 3.036, 8.03], [1.243, 9.675, 5.304], [7.625, 4.754, 9.869], [1.915, 10.018, 13.986], [0.204, 8.68, 6.08], [0.946, 4.339, 12.306], [6.418, 10.384, 11.219], [0.774, 6.994, 12.215], [0.925, 8.692, 10.132], [4.457, 6.346, 7.149], [7.716, 0.989, 11.224], [4.06, 6.388, 11.051], [7.862, 9.688, 6.249], [9.864, 2.401, 5.993], [1.045, 0.625, 8.977], [4.021, 10.445, 8.189], [7.293, 3.114, 5.581], [2.915, 6.08, 5.056], [0.984, 2.177, 9.398], [3.371, 5.82, 8.212], [4.822, 3.277, 6.5], [7.117, 3.914, 8.61], [8.828, 10.326, 9.157], [1.555, 5.878, 5.946], [6.902, 5.371, 11.207], [3.652, 4.265, 8.629], [3.831, 10.454, 5.069], [1.917, 5.953, 7.527], [3.85, 1.557, 8.279], [6.113, 4.17, 6.028], [0.552, 8.524, 11.7], [7.877, 6.455, 11.986], [6.548, 4.139, 12.142], [1.785, 5.872, 14.279], [1.891, 1.73, 5.922], [5.171, 9.845, 7.208], [1.111, 0.677, 14.734], [8.015, 0.734, 6.738], [0.844, 2.901, 6.426], [8.061, 7.992, 11.531], [9.223, 9.119, 5.571], [2.683, 10.059, 7.354], [0.941, 3.118, 8.04], [1.515, 9.561, 8.881], [7.64, 9.15, 8.985], [2.395, 0.167, 5.867], [3.622, 4.974, 11.751], [6.903, 9.046, 12.004], [8.362, 2.306, 6.559], [1.235, 9.741, 12.497], [4.749, 7.971, 5.15], [0.517, 7.113, 5.688], [4.431, 6.442, 5.535], [8.012, 7.907, 9.898], [0.293, 8.938, 7.687], [9.962, 2.157, 10.158], [5.069, 9.499, 5.608], [0.143, 8.948, 17.148], [6.565, 2.284, 18.767], [3.85, 3.961, 17.433], [3.658, 9.237, 21.09], [4.775, 7.488, 21.378], [6.14, 0.485, 22.851], [2.273, 7.387, 18.895], [3.656, 5.742, 21.09], [4.773, 0.487, 21.376], [7.397, 6.36, 15.787], [-0.081, 5.967, 16.932], [7.438, 9.231, 22.479], [3.658, 2.239, 21.088], [10.373, 3.975, 19.254], [8.908, 5.734, 21.09], [6.184, 2.231, 20.892], [8.582, 0.481, 22.901], [10.217, 7.413, 19.208], [3.338, 7.213, 13.978], [2.19, 9.235, 22.483], [1.08, 5.629, 18.763], [3.334, 3.989, 22.902], [5.222, 9.374, 17.391], [2.49, 5.593, 16.993], [8.582, 3.98, 22.9], [4.772, 3.99, 21.376], [8.587, 7.483, 22.907], [7.435, 2.23, 22.477], [3.816, 0.503, 17.688], [7.18, 3.828, 14.892], [7.674, 1.704, 16.904], [2.187, 2.238, 22.478], [3.88, 7.66, 17.644], [0.891, 3.988, 22.852], [8.909, 9.231, 21.09], [1.212, 9.254, 18.748], [4.57, 4.335, 15.497], [10.026, 7.483, 21.382], [10.022, 3.982, 21.377], [0.938, 9.226, 20.899], [7.438, 5.732, 22.479], [10.236, 0.397, 19.235], [6.632, 9.304, 18.782], [3.339, 7.49, 22.909], [1.029, 2.243, 18.798], [7.565, 7.351, 18.648], [5.227, 2.279, 17.1], [5.064, 0.62, 19.244], [6.186, 9.229, 20.895], [6.146, 7.483, 22.852], [5.148, 3.967, 13.564], [2.321, 0.592, 19.041], [6.141, 3.986, 22.85], [2.187, 5.738, 22.482], [2.752, 9.338, 17.332], [0.934, 2.231, 20.894], [4.992, 3.94, 19.188], [9.226, 7.649, 17.446], [6.185, 5.733, 20.894], [9.71, 5.564, 14.008], [0.935, 5.732, 20.896], [7.516, 4.047, 18.608], [2.316, 3.904, 18.808], [3.333, 0.489, 22.901], [8.907, 2.23, 21.086], [8.21, 9.468, 17.428], [0.896, 7.482, 22.857], [0.892, 0.487, 22.852], [7.638, 0.624, 19.158], [6.486, 5.665, 18.893], [5.076, 7.545, 19.276], [10.023, 0.482, 21.377], [3.47, 10.435, 13.87], [5.575, 6.023, 15.6], [4.414, 1.178, 13.22], [5.224, 5.991, 13.797], [5.606, 1.927, 14.291], [3.583, 2.728, 12.883], [8.265, 5.176, 14.874], [10.409, 1.62, 17.165], [0.855, 3.623, 15.465], [2.459, 3.629, 11.82], [2.003, 8.518, 14.585], [4.393, 7.411, 15.651], [2.056, 2.674, 10.428], [5.164, 0.626, 11.749], [1.156, 5.24, 15.854], [1.063, 1.98, 15.86], [8.94, 0.619, 17.796], [5.16, 5.786, 17.386], [2.588, 2.108, 16.936], [6.544, 2.367, 15.741]]}, "run_times": ["melt and quench of 2 cells with the learned potential PET-MAD, 64 runs (164 atoms): 2,243 to 5,578 s each on 4 vCPUs (AMD EPYC, Intel Xeon).", "r²SCAN relaxation, 128 runs (164 atoms): 92 to 671 s each on 16 vCPUs (AMD EPYC, Intel Xeon).", "HSE06 single point, 4 runs (164 atoms): 344 to 856 s each on 16 vCPUs (AMD EPYC, Intel Xeon)."]}